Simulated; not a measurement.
{"formula": "La12Co5Au", "space_group": "C2/m", "property": "magnetic ground state among collinear orders", "method": {"name": "r²SCAN", "program": "dft", "known_error": "On metals of V to Ni other than oxides and halides in our tests, it told rightly whether a magnet has a net moment or is an antiferromagnet in 82 of 96, made strong magnets' net moments 14% too large on average, and gave moments to 13 of 22 that have no magnetic order. Its competing phases and elements may have used any of our builds. Put on one zero, their energies agreed within 0.13 meV per atom in nine of ten, but about one magnetic run in fifty ended in another state."}, "notes": ["The values leave out spin–orbit coupling.", "r²SCAN puts the magnetic metals Cr, Fe and Co too low in energy beside many of their compounds, so one that has been made can seem unstable, most of all where that element is among its competing phases."], "caution": "Some of these results are doubtful; see the notes after them.", "structure": {"cell": {"a": 6.884, "b": 15.092, "c": 9.828, "beta": 94.17}, "sites": [["La", "4i", 0.1525, 0, 0.6466], ["La", "4i", 0.328, 0, 0.1231], ["La", "8j", 0.1754, 0.1672, 0.8783], ["La", "8j", 0.2066, 0.3276, 0.6287], ["Co", "2a", 0, 0, 0], ["Co", "4g", 0, 0.334, 0], ["Co", "4h", 0, 0.1654, 0.5], ["Au", "2d", 0, 0.5, 0.5]], "relaxed_in": "r²SCAN", "starting_structure": "a calculated one from the Alexandria database"}, "values": {"magnetic_order": "none", "kind_of_order_is_decided_in_this_method": true, "net_moment_μB_per_formula_unit": 0.0}, "ground_state": {"method": "r²SCAN", "program": "dft", "energy_above_hull_meV_per_atom": 98}, "notes_on_the_results": {"notes": ["The crystal's relaxation moved far from the starting structure.", "No lower state came from starting with parallel spins."]}}